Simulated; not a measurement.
{"formula": "CoFeCrO4", "space_group": "Imma", "property": "relaxed structure and formation energy", "method": {"name": "r²SCAN+U (U = 2.3 eV on Co, 2.5 eV on Fe and 1 eV on Cr)", "program": "dft", "known_error": "On oxides and halides with a U in our tests, it missed measured formation enthalpies by 0.03 eV per atom and volumes by 1% on average. Its competing phases and elements may have used any of our builds. Put on one zero, their energies agreed within 0.13 meV per atom in nine of ten, but about one magnetic run in fifty ended in another state."}, "notes": ["A learned potential took the relaxation's first steps, and DFT finished it. No distortion of lower symmetry was looked for, except any that an order of spins or orbitals brings, so the crystal may be unstable against one.", "The hull is built from a list of measured and predicted phases of these elements, in the same method. Most of those were relaxed by a learned potential and then loosely by DFT, which in a few left the potential's cell as it was.", "The energies of the metals with a U, and of O₂, F₂ and Cl₂, each have a shift that is fitted to measured formation enthalpies.", "A label such as O1 counts that element's sites, in the structure's order.", "The formation energy is relative to Co's fitted energy, Fe's fitted energy, Cr's fitted energy and O₂'s fitted energy.", "The relaxed crystal is itself among the listed phases, one from the Materials Project.", "In our tests on oxides, the gap in r²SCAN with a U missed measured ones by 0.5 eV on average, and was about as often too wide as too narrow.", "r²SCAN+U can choose the wrong magnetic order, or give one to a crystal that really has none."], "caution": "Some of these results are doubtful; see the notes after them.", "values": {"formation_energy_eV_per_atom": -1.849, "energy_above_hull_meV_per_atom": 15, "band_gap_eV": 1.86, "gap_is_direct": false, "least_direct_gap_eV": 1.91, "density_g_per_cm3": 5.26, "volume_Å3_per_atom": 10.42, "magnetic_order": "ferrimagnetic", "kind_of_order_is_decided_in_this_method": true, "net_moment_μB_per_formula_unit": 1.0, "dimensions_of_bonding": 3, "is_polar": false, "nearest_neighbours_Å": {"Fe–O": 1.88, "Cr–O": 1.98, "Co–O": 2.06}, "neighbours": {"Co": "6 O (4 at 2.06 and 2 at 2.11 Å) [CoO₆ octahedron, angles 84 to 96°]", "Fe": "4 O (2 at 1.88 and 2 at 1.93 Å) [FeO₄ tetrahedron]", "Cr": "6 O (2 at 1.98 and 4 at 2.00 Å) [CrO₆ octahedron, angles 85 to 95°]", "O1": "1 Fe at 1.88 Å, 1 Cr at 1.98 Å and 2 Co at 2.06 Å", "O2": "1 Fe at 1.93 Å, 2 Cr at 2.00 Å and 1 Co at 2.11 Å"}, "shortest_distances_of_other_pairs_Å": {"Co–Co": 2.93, "Co–Cr": 2.96, "Cr–Cr": 2.96, "Fe–Cr": 3.42, "Co–Fe": 3.45, "Fe–Fe": 3.53}, "lowest_mixture_of_other_formulas": [{"formula": "CoCr2O4", "space_group": "Fd-3m", "share_of_atoms": 0.5, "formation_energy_eV_per_atom": -2.13, "structure_is_from": "the Materials Project"}, {"formula": "CoFe2O4", "space_group": "Imma", "share_of_atoms": 0.5, "formation_energy_eV_per_atom": -1.6, "structure_is_from": "the Materials Project"}], "energy_above_that_mixture_meV_per_atom": 15}, "measured": ["Measured on FeCoCrO4 (spinel, Fd-3m): saturation moment per atom 0.143 μB."], "structure": {"cell": {"a": 5.852, "b": 5.922, "c": 8.415}, "sites": [["Co", "4c", 0.25, 0.25, 0.25], ["Fe", "4e", 0, 0.25, 0.6331], ["Cr", "4a", 0, 0, 0], ["O", "8h", 0, 0.0067, 0.2355], ["O", "8i", 0.23, 0.25, -0.0006]], "relaxed_in": "r²SCAN+U (U = 2.3 eV on Co, 2.5 eV on Fe and 1 eV on Cr)", "before_relaxation": {"source": "a calculated one from the Materials Project", "space_group": "Imma", "cell": {"a": 6.034, "b": 6.086, "c": 8.475}, "sites": [["Co", "4c", 0.25, 0.25, 0.25], ["Fe", "4e", 0, 0.25, 0.6271], ["Cr", "4a", 0, 0, 0], ["O", "8h", 0, 0.0056, 0.2415], ["O", "8i", 0.2306, 0.25, 0.0042]]}}, "notes_on_the_results": {"notes": ["Through its 6 O, Co shares edges with 2 Co and 4 Cr, and corners with 6 Fe. Through its 4 O, Fe shares corners with 6 Co and 6 Cr. Through its 6 O, Cr shares edges with 4 Co and 2 Cr, and corners with 6 Fe.", "Another structure of this formula, one from OQMD in space group P4_122, lies 7 meV per atom below the crystal. That structure has a formation energy of −1.857 eV per atom and 10.6 Å³ per atom, and is listed with 28 atoms in its primitive cell. On its own mesh of k-points, that structure's gap is 1.7 eV in r²SCAN+U (a full calculation may find another magnetic order, and a gap that differs by about 1 eV).", "Occupations of the d shells' natural orbitals, out of 1 for each spin, with U = 2.3 eV on Co and 1 eV on Cr and 2.5 eV on Fe: Co, majority 1.00 × 2, 0.99, 0.98 × 2 and minority 0.99 × 2, 0.15, 0.13, 0.04; Fe, majority 1.00 × 2, 0.99 × 3 and minority 0.23, 0.22, 0.20, 0.13, 0.11; Cr, majority 0.98, 0.97 × 2, 0.30, 0.29 and minority 0.25, 0.24, 0.10 × 2, 0.09.", "The electrons with a U may settle in several states, and this is the lowest that a search found in this cell.", "The band gap is indirect, from the zone-boundary point k = (0, 0.5, 0.5) to Γ. Both edges of the gap belong to the majority spin. The least direct gap within one spin lies at Γ. Here k is in the reciprocal axes of the conventional cell."]}, "run_times": {"relaxation_and_ground_state": ["The learned potential PET-OMat, first guess at the structure, which DFT may not use (14 atoms): 14 s on 4 vCPUs (AMD EPYC).", "r²SCAN+U single point, 25 runs: from 9 s (14 atoms, 72 k-points, light settings) to 33 s (14 atoms, 72 k-points, spin-polarised, light settings) on 4 vCPUs (AMD EPYC), summing to 8.2 min.", "r²SCAN+U single point (14 atoms, 300 k-points, spin-polarised): 13 s on 16 vCPUs (AMD EPYC).", "r²SCAN+U search for the lowest filling of the orbitals, 2 runs (14 atoms, 16 k-points, spin-polarised, light settings): 12 to 78 s each on 4 vCPUs (AMD EPYC).", "r²SCAN+U relaxation, 2 runs (14 atoms, spin-polarised): 13 s (4×4×4 k-mesh, 5 steps) and 13 s (72 k-points, 6 steps) on 16 vCPUs (AMD EPYC).", "r²SCAN+U single point with band energies, 2 runs (14 atoms, 300 k-points, spin-polarised): 11 s (bands at 21 k-points) and 15 s (bands at 93 k-points) on 16 vCPUs (AMD EPYC).", "Together these used 57 vCPU-minutes."]}}